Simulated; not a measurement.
{"formula": "BeSiN2", "space_group": "I-42d", "property": "spin–orbit splittings at the band edges", "method": {"name": "r²SCAN with spin–orbit coupling", "program": "dft", "known_error": "In our tests on 11 semiconductors with no atom heavier than tellurium, r²SCAN's split-off energies were typically 5% under the measured ones (in Carrier and Wei, arXiv:cond-mat/0403409), while its gaps are usually too narrow, and its spin splittings have had only one test against measurement (Sakano et al., arXiv:1205.3005)."}, "notes": ["The bands, and so the gap, were made self-consistent with spin–orbit coupling, with no atom moved.", "The remaining notes are on the crystal's structure and ground state.", "The gap in r²SCAN is typically 20 to 30% too narrow, by our tests."], "values": {"r²SCAN_gap_without_the_coupling_eV": 4.2, "r²SCAN_gap_with_the_coupling_eV": 4.2, "valence_top_at": "Γ", "conduction_bottom_at": "Γ", "valence_spin_splitting_meV": 0, "valence_spin_splitting_coefficient_α_eV_Å": "under 0.05", "conduction_spin_splitting_meV": 0, "conduction_spin_splitting_coefficient_α_eV_Å": "under 0.05"}, "structure": {"cell": {"a": 4.05, "c": 8.116}, "sites": [["Be", "4a", 0, 0, 0], ["Si", "4b", 0, 0, 0.5], ["N", "8d", 0.2558, 0.25, 0.125]], "relaxed_in": "r²SCAN", "starting_structure": "a calculated one from the Alexandria database"}, "ground_state": {"method": "r²SCAN", "program": "dft", "energy_above_hull_meV_per_atom": 0, "magnetic_order": "none"}, "notes_on_the_results": {"notes": ["Without the coupling, the valence edge at Γ has three levels within 17 meV. With it, the second pair of levels there lies 14 meV lower than the first, and the third 30 meV lower. The closest fit to one threefold level has a split-off energy of 19 meV. That doesn't count as a value, since unrelated levels can fit so small an energy by chance.", "Without the coupling, the conduction edge isn't a threefold level that lies clear of the other bands, so it gets no split-off energy.", "Spins at the valence edge: the band's two branches lie within 1 meV of each other. Near Γ they have no splitting that is linear in k, or one with a coefficient under 0.05 eV Å.", "Spins at the conduction edge: the band's two branches lie within 1 meV of each other. Near Γ they have no splitting that is linear in k, or one with a coefficient under 0.05 eV Å."]}, "run_times": {"this_property": ["r²SCAN+SOC single point with band energies (8 atoms, 128 k-points, with a search for the band edges): 9 s on 16 vCPUs (AMD EPYC)."]}}